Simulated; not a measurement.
{"formula": "MgVPd4", "space_group": "P4/mmm", "property": "Bader charges", "method": {"name": "r²SCAN, with Bader's analysis of the density", "program": "our DFT code", "known_error": "In our tests on over 100 crystals, our DFT code's and VASP's mean charges of an element differed by 0.01 e in the median, and by about 0.3 e at most, in perchlorates, where our DFT code's match a calculation with all the electrons."}, "notes": ["Sites are numbered by element in the order of the structure's list, and are given only where an element's atoms differ by 0.05 e or more.", "A Bader charge is not an oxidation state: in a salt it's usually smaller, and in an alloy it also counts how the atoms share the space.", "Our own script averages the atoms' charges, and gives any maximum of the density on a bond between two like atoms of a non-metal or metalloid to those atoms.", "Electrons between the atoms, as in an electride, count as an atom's unless the density has a maximum there.", "The remaining notes are on the crystal's structure and ground state.", "r²SCAN can give a metal moments that are too large, or that the real one lacks, and can choose the wrong order."], "caution": "The crystal's structure or ground state is in some doubt; see the notes after the results.", "values": {"mean_charges_e": {"Mg": 1.57, "V": 1.1, "Pd": -0.67}, "charges_of_unlike_sites_e": {"Pd1": -0.53, "Pd2": -0.81}, "mean_basin_volumes_Å3": {"Mg": 5.3, "V": 10.5, "Pd": 18.5}}, "structure": {"cell": {"a": 2.816, "c": 11.304}, "sites": [["Mg", "1a", 0, 0, 0], ["V", "1d", 0.5, 0.5, 0.5], ["Pd", "2g", 0, 0, 0.341], ["Pd", "2h", 0.5, 0.5, 0.1627]], "relaxed_in": "r²SCAN", "starting_structure": "a calculated one from the Alexandria database"}, "ground_state": {"method": "r²SCAN", "program": "our DFT code", "energy_above_hull_meV_per_atom": 70, "magnetic_order": "antiferromagnetic"}, "notes_on_the_results": {"notes": ["The remaining notes are on the crystal's structure and ground state.", "In its magnetic order, a distortion strains the crystal by up to 0.4%, which is averaged out in the structure that is given."]}, "run_times": {"this_property": ["Our DFT code, r²SCAN single point with Bader charges (12 atoms, 546 k-points, spin-polarised): 32 s on 16 vCPUs (AMD EPYC)."]}}